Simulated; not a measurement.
{"formula": "La2MgNbO6", "space_group": "R-3", "property": "effective masses", "method": {"name": "r²SCAN without spin–orbit coupling or phonons, as the bare bands' conductivity masses, averaged over each edge's carriers at 300 K", "program": "The DFT code and BoltzTraP2 26.3.1"}, "notes": ["A carrier's mass is the harmonic mean over directions.", "The distance to the next band is the least at one k-point, among the states within 0.1 eV of the edge.", "The moments are held in their order, which a real crystal may have lost at 300 K. Another order, even of nearly the same energy, can halve or double a heavy mass.", "The remaining notes are on the crystal's structure and ground state.", "r²SCAN can choose the wrong magnetic order, or give one to a crystal that really has none."], "caution": "Some of these results are doubtful; see the notes after them.", "structure": {"cell": {"a": 5.759, "c": 13.313}, "sites": [["La", "6c", 0, 0, 0.2511], ["Mg", "3a", 0, 0, 0], ["Nb", "3b", 0, 0, 0.5], ["O", "18f", 0.0009, 0.4173, 0.7522]], "relaxed_in": "r²SCAN", "starting_structure": "a calculated one from the Alexandria database"}, "values": {"electron_mass_mₑ": 15, "electron_masses_by_direction_mₑ": {"in the ab plane": 11, "along c": 36}, "electron_density_of_states_mass_mₑ": 21, "effective_density_of_conduction_states_at_300_K_per_cm3": 2.5e+21, "distance_to_the_next_conduction_band_of_its_spin_eV": 0.0, "hole_mass_mₑ": 8.6, "hole_masses_by_direction_mₑ": {"in the ab plane": 8.3, "along c": 9.4}, "hole_density_of_states_mass_mₑ": 14, "effective_density_of_valence_states_at_300_K_per_cm3": 1.2e+21, "distance_to_the_next_valence_band_of_its_spin_eV": "over 3"}, "ground_state": {"method": "r²SCAN", "program": "dft", "energy_above_hull_meV_per_atom": 45, "magnetic_order": "antiferromagnetic"}, "notes_on_the_results": {"notes": ["Holes: 8.28 mₑ in the ab plane and 9.43 along c, with a harmonic mean of 8.63. Their density-of-states mass, with all bands and valleys, is 13.5 mₑ. At the edge's own wavevector, the next band of its spin lies 3.67 eV lower. Among the states within 0.1 eV of the edge, that vertical distance falls to about 3.45 eV.", "The gap of these bands, 0.87 eV, is well under HSE06's, 1.92, so their edges may be other states than the real ones, or have other shapes.", "The magnetic cell is twice as large as the crystal's primitive cell. That folds the bands, so the next band can be the same one, brought from another wavevector.", "The remaining notes are on the crystal's structure and ground state.", "Another structure of this formula, one from the Materials Project in space group P2_1/c, lies 13 meV per atom below the crystal.", "Without a U, the gap in r²SCAN of a compound with moments on an open d shell can be several times too narrow."], "on_the_method": {"known_error": "We have no test on magnets or on bands as narrow as its electrons' and holes', whose masses depend strongly on the functional, and whose real carriers often hop as small polarons."}}, "run_times": {"this_property": ["r²SCAN single point with band energies, 5 runs (20 atoms, 200 k-points, spin-polarised): from 10 s (bands at 2 k-points) to 69 s (bands at 320 k-points) on 16 vCPUs (AMD EPYC), summing to 3.4 min.", "BoltzTraP2, band interpolation and Boltzmann transport (20 atoms, 12 bands, 261 irreducible k-points): 7 s on 4 vCPUs (AMD EPYC).", "Together these used 55 vCPU-minutes."]}}